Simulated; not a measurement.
{"formula": "LaYO3", "space_group": "P2_1/m", "property": "Seebeck coefficient against doping and temperature", "of": {"carriers": "electrons"}, "method": {"name": "Boltzmann equation at a constant relaxation time, on HSE06's bands with spin–orbit coupling, as our own script fitted them to its levels and r²SCAN's", "program": "The DFT code and BoltzTraP2 26.3.1", "known_error": "In our only tests with gaps over 1 eV in r²SCAN, on three oxides and TiCoSb, whose gaps reach 2.2 eV, it fell short of all 14 measured coefficients, typically by a third. Our checks add no k-points between the lines that a note describes, so a value can occasionally be off by several times what they show, above all where many bands cross near an edge, as in a supercell."}, "notes": ["Each mass is that of one parabolic band with as many electrons and the same conductivity or Seebeck coefficient.", "The values without an axis are for grains of all orientations side by side. In so low a symmetry the axes are the conductivity's principal ones, which are found anew at each doping and temperature.", "While one sign of carrier conducts, the coefficient depends on how the relaxation time changes with energy, and not on its length. The second set of values has scattering in proportion to the density of states, which in doped crystals missed measurements by more, nearly always falling short, and sometimes had the wrong sign.", "The highest power factor is sought among the dopings of 10¹⁷ to 10²¹ per cm³ that give the coefficient the carriers' own sign, and leave the Fermi level within 0.5 eV of the gap.", "Doping only moves the Fermi level in the static crystal's bands, which is crude at 10²¹ per cm³. Phonon drag and polarons are left out, and whether the crystal can be so doped or so heated isn't calculated.", "The remaining notes are on the crystal's structure and ground state.", "The gap in r²SCAN is typically 20 to 30% too narrow, by our tests."], "caution": "The crystal's structure or ground state is in some doubt; see the notes after the results.", "values": {"net_doping_per_cm3": [1e+18, 1e+19, 1e+20, 1e+21], "seebeck_coefficient_microvolt_per_K": {"300 K": [-435, -242, -85, -19], "600 K": [-525, -329, -148, -38], "900 K": [-579, -381, -193, -56]}, "seebeck_coefficient_with_scattering_by_density_of_states_microvolt_per_K": {"300 K": [-389, -199, -55, -7], "600 K": [-476, -280, -105, -14], "900 K": [-525, -328, -143, -24]}, "seebeck_coefficient_by_axis_microvolt_per_K": {"best conducting": {"300 K": [-436, -243, -87, -26], "600 K": [-529, -332, -153, -49], "900 K": [-586, -389, -202, -70]}, "second": {"300 K": [-434, -242, -85, -23], "600 K": [-526, -329, -149, -43], "900 K": [-581, -384, -196, -61]}, "third": {"300 K": [-433, -240, -83, 3], "600 K": [-520, -324, -141, -3], "900 K": [-567, -369, -178, -12]}}, "conductivity_over_relaxation_time_1e18_per_ohm_m_s": {"300 K": [0.043, 0.43, 4.1, 30], "600 K": [0.042, 0.41, 4.0, 29], "900 K": [0.04, 0.39, 3.8, 29]}, "conductivity_over_relaxation_time_by_axis_1e18_per_ohm_m_s": {"best conducting": {"300 K": [0.046, 0.46, 4.5, 39], "600 K": [0.045, 0.45, 4.4, 39], "900 K": [0.044, 0.44, 4.3, 38]}, "second": {"300 K": [0.044, 0.44, 4.2, 33], "600 K": [0.042, 0.42, 4.1, 32], "900 K": [0.04, 0.4, 3.9, 31]}, "third": {"300 K": [0.04, 0.4, 3.8, 18], "600 K": [0.038, 0.38, 3.5, 17], "900 K": [0.035, 0.34, 3.2, 16]}}, "fermi_level_above_the_conduction_band_bottom_eV": {"300 K": [-0.07, 0.0, 0.12, 0.48], "600 K": [-0.19, -0.06, 0.1, 0.47], "900 K": [-0.33, -0.15, 0.06, 0.46]}, "conductivity_mass_in_electron_masses": {"300 K": [0.65, 0.65, 0.68, 0.94], "600 K": [0.68, 0.68, 0.7, 0.96], "900 K": [0.71, 0.71, 0.74, 0.99]}, "seebeck_mass_in_electron_masses": {"300 K": [0.63, 0.63, 0.64, 0.64], "600 K": [0.64, 0.64, 0.65, 0.64], "900 K": [0.65, 0.65, 0.65, 0.63]}, "highest_power_factor_over_relaxation_time_1e10_W_per_m_K2_s": {"300 K": 3.3, "600 K": 8.8, "900 K": 15}, "doping_at_that_power_factor_per_cm3": {"300 K": 4e+19, "600 K": 1e+20, "900 K": 2e+20}, "seebeck_coefficient_at_that_power_factor_microvolt_per_K": {"300 K": -134, "600 K": -138, "900 K": -146}, "gap_of_these_bands_eV": 4.21}, "structure": {"cell": {"a": 5.818, "b": 3.965, "c": 8.258, "beta": 100.87}, "sites": [["La", "2e", 0.2248, 0.25, 0.3928], ["Y", "2e", 0.3946, 0.25, 0.833], ["O", "2e", 0.0651, 0.25, 0.6587], ["O", "2e", 0.4341, 0.25, 0.1156], ["O", "2e", 0.5532, 0.25, 0.6183]], "relaxed_in": "r²SCAN", "starting_structure": "a calculated one from the Alexandria database"}, "ground_state": {"method": "r²SCAN", "program": "dft", "energy_above_hull_meV_per_atom": 97, "magnetic_order": "none"}, "notes_on_the_results": {"notes": ["The bands are r²SCAN's, corrected by a fit to HSE06's own levels at 48 k-points. Near the edges the fit misses a point that is left out of it by about 3 meV, on average.", "The bands have a gap of 4.21 eV, against a gap of 3.23 eV in r²SCAN with spin–orbit coupling. HSE06 places f bands only roughly, so these results would be unreliable if the narrow f bands of La lay near a band edge, which this calculation doesn't tell.", "Within 0.3 eV of their bottom, the conduction bands have minima at Γ (one valley).", "The sums count the calculated bands' states within 1.2 eV of the band edges, with BoltzTraP2's limit on the Fermi function's argument (fd._FD_XMAX) set to 60. For the second set, our script finds the mean squared velocity at each energy in bins of 0.005 meV, on up to eight randomly shifted k-meshes.", "BoltzTraP2 interpolated the bands from 804 k-points that symmetry leaves distinct, and misses further points near the edges by about 1 meV. The crystal's lattice planes lie up to 8.1 Å apart, so each k-point near a band edge was put on a line of 12 across the zone, at right angles to those planes. As a check, the sums were repeated with lines of half as many, and with a Fourier series that is smoother from one line to the next, each time with other random shifts. That changes the given tables of Seebeck coefficients and conductivities by 1% or less, with a coefficient's size taken as at least 86 μV/K and at most 500.", "The remaining notes are on the crystal's structure and ground state.", "Another structure of this formula, one from the Materials Project in space group Pnma, lies 81 meV per atom below the crystal."]}, "run_times": {"this_property": ["r²SCAN+SOC single point with band energies, 5 runs (10 atoms, 48 k-points): from 10 s (bands at 12 k-points) to 27 s (bands at 138 k-points) on 16 vCPUs (AMD EPYC), summing to 88 s.", "Gaussian-process model of a hybrid's correction to the bands, 3 runs: 2 to 3 s each on 4 vCPUs (Intel Xeon), summing to 7 s.", "HSE06+SOC single point with band energies, 2 runs (10 atoms, 30 k-points, light settings): 64 s (bands at 16 k-points) and 65 s (bands at 20 k-points) on 16 vCPUs (AMD EPYC).", "r²SCAN+SOC single point with band energies, 3 runs (10 atoms, 48 k-points, bands at 172 k-points): 19 to 26 s each on 16 vCPUs (AMD EPYC), summing to 67 s.", "BoltzTraP2, band interpolation and Boltzmann transport, 3 runs (10 atoms, 9 bands): from 33 s (415 irreducible k-points) to 38 s (804 irreducible k-points) on 4 vCPUs (AMD EPYC), summing to 1.8 min.", "BoltzTraP2, band interpolation and search for valleys (10 atoms, 9 bands, 294 irreducible k-points): 5 s on 4 vCPUs (AMD EPYC).", "Together these used 84 vCPU-minutes."]}}